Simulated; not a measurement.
{"fragment": "SiH3SiH2", "formula": "Si2H5", "face": "NiSi₂(111)", "about": "Part of a network of reactions for the thermal atomic layer deposition of NiSi2 on itself. The slab was cut from the crystal at rev-vdW-DF2's lattice (a = 5.437 Å), and is 10.9 Å thick, with its lowest 50% of atoms held and Si outermost. In rev-vdW-DF2 it had the lowest surface energy of 18 endings of 9 low-index faces that aren't polar, each in its smallest cell, at chemical potentials midway between those of the film's equilibria with its two neighbouring solids. In rev-vdW-DF2's tests of this slab with Cl, CO and an adatom, a finer k-mesh than the energies' moved an energy of adsorption by up to 0.02 eV (2.5%), a wider cell (where the site was the same) by 0.009 eV (1.1%), and more held layers by 0.01 eV (1.2%), where the percentages are of those energies' mean size.", "method": "Plane-wave PAW DFT. rev-vdW-DF2 made the structures and vibrations, from starts that learned potentials proposed, and r²SCAN+rVV10, optB88-vdW and RPBE are single points on those structures. optB88-vdW is close kin to rev-vdW-DF2, so their agreement shows little, and RPBE has no dispersion, so it binds large fragments too weakly. A star marks what is adsorbed. Each fragment is alone in its cell on a clean face, where a film that grows is crowded and rough. Energies are electronic, with no zero-point energy unless they say so. The slab is Ni36Si72, with its lowest 54 atoms held, in a cell of 1.15 nm² by 30 Å, with a dipole correction. Its k-mesh is 2×2 shifted for structures and 3×3 shifted for energies, which are extrapolated from a Gaussian smearing of 0.2 eV. Each energy had a search for lower electronic states. rev-vdW-DF2's also tested for a magnet, and the other methods have spin only where it found one. Free molecules and solids were relaxed in rev-vdW-DF2 too, in cells and meshes of their own, and each method has one cutoff for them and the slab. Atoms count as bonded within 1.22 times the sum of their covalent radii plus 0.1 Å, and hollows of different stacking aren't told apart. Wavenumbers are with the slab held still, so by the reduced mass the stretch of a bond to one of its atoms is too low, by up to about half where that atom is much the lighter.", "search": "The learned potential PET-MAD relaxed 40 starts, which were made by docking it at random sites. It then tried 16 changes to the lowest. Another learned potential relaxed 96 more starts. DFT relaxed 5 of the proposed structures.", "known_errors": ["Against 9 binding energies of H, O and small molecules on Ru, Rh and Ir, derived from measurements, the mean absolute error was 0.33 eV (29% of the mean size) in rev-vdW-DF2, 0.49 (43%) in r²SCAN+rVV10, 0.33 (29%) in optB88-vdW and 0.29 (25%) in RPBE. In rev-vdW-DF2, all of them were too strong. RPBE's error is mostly that of NH₃ and two alkanes, which it binds too weakly or not at all. In rev-vdW-DF2, 7 differences between them of over 0.2 eV (0.61 on average) were 25% off, and 100% had the right sign. So rev-vdW-DF2 missed our pass mark (0.2 eV and 25%, with differences under 50% off and 85% right in sign). Trends between faces are barely tested. No measured case had a halogen, a precursor or a large ligand, or was on Mo or a compound.", "A random 75 early fragments were searched again, about three times as hard and from another seed. In rev-vdW-DF2 that found a state over 0.1 eV lower (3% of a mean formation energy) in 6 of them, by at most 0.8 eV. The larger ones among them had had about 50 to 65 starts on PET-MAD, where later ones have 112."], "formation_energy_eV": {"reaction": "2 SiH4(g) → SiH3SiH2* + 1.5 H2(g)", "rev-vdW-DF2": -0.72, "r²SCAN+rVV10": -0.79, "optB88-vdW": -0.75, "RPBE": -0.15, "range": "0.64 eV, 106% of their mean size (0.07 eV without RPBE)", "signs": "agree"}, "in_rev-vdW-DF2": {"bonded": "Si to 1 Si", "bonds_to_the_slab_Å": {"Si1–Si(s)": [2.35]}, "own_bonds_Å": {"Si1–H2": 1.5, "Si1–H3": 1.5, "Si1–Si4": 2.35, "Si4–H5": 1.49, "Si4–H6": 1.5, "Si4–H7": 1.49}, "bader_charge_e": 0.08, "bader_charges_e": {"Si1": 1.32, "H2": -0.63, "H3": -0.63, "Si4": 1.96, "H5": -0.65, "H6": -0.64, "H7": -0.65}, "work_function_eV": {"clean": 4.74, "with_it": 4.66}, "largest_move_of_a_slab_atom_Å": 0.04, "wavenumbers_cm-1": "33 46 63 101 106 263 334 418 466 476 646 660 832 870 906 907 2096 2112 2135 2147 2150", "poses_and_their_eV_above_it_on_the_structures_mesh": [["Si to 1 Si", 0.0], ["Si to 1 Si; Si to 1 Ni and 2 Si; H to 1 Si (×2)", 0.2], ["Si to 1 Ni and 2 Si", 0.46]], "structure_Å": "Si1 0.00 0.00 2.34; H2 -1.23 -0.78 2.73; H3 1.21 -0.79 2.74; Si4 0.01 2.08 3.43; H5 -1.19 2.88 3.05; H6 -0.01 1.87 4.91; H7 1.23 2.85 3.07; Si(s) 0.01 0.14 0.00"}, "run_times": ["a search for a fragment's poses with the learned potential PET-MAD (115 atoms): 299 s on 16 vCPUs (AMD EPYC).", "relaxations with a learned potential, and not DFT (115 atoms): 15 s on one shared H100.", "rev-vdW-DF2 relaxation of a slab, 6 runs (108 to 115 atoms): 33 to 257 s each on 16 vCPUs (AMD EPYC).", "rev-vdW-DF2 single point on a slab, with a search for lower electronic states, 3 runs (108 to 115 atoms): 26 to 442 s each on 16 vCPUs (AMD EPYC).", "r²SCAN+rVV10 single point on a slab, with a search for lower electronic states, 2 runs (108 to 115 atoms): 154 to 176 s each on 16 vCPUs (AMD EPYC).", "optB88-vdW single point on a slab, with a search for lower electronic states, 2 runs (108 to 115 atoms): 47 to 78 s each on 16 vCPUs (AMD EPYC).", "RPBE single point on a slab, with a search for lower electronic states, 2 runs (108 to 115 atoms): 34 to 37 s each on 16 vCPUs (AMD EPYC).", "rev-vdW-DF2 force constants of an adsorbate by finite differences in the DFT code, 2 runs (115 atoms): 339 to 444 s each on 16 vCPUs (AMD EPYC)."]}